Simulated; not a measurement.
{"formula": "CsBe2UCl8", "space_group": "R-3", "property": "band gap", "method": {"name": "HSE06, without phonons or spin–orbit coupling", "program": "dft", "known_error": "We have no test on such magnets, and in our tests on four magnetic dioxides of actinides HSE06 missed the measured gap by 0.3 eV on average."}, "notes": ["Spin–orbit coupling, which is left out, splits a partly filled f shell, and may change this gap markedly.", "Coordinates of k are in the reciprocal axes of the conventional cell.", "The remaining notes are on the crystal's structure and ground state.", "The ground state's moments on uranium are the spins alone, without the orbital moments that spin–orbit coupling brings. The real moments on uranium, and their order, may be quite different, or they may vanish.", "r²SCAN+U can choose the wrong magnetic order, or give one to a crystal that really has none."], "caution": "The crystal's structure or ground state is in some doubt; see the notes after the results.", "values": {"band_gap_eV": 3.47, "gap_type": "direct", "valence_top_at": "zone-boundary point k = (0, 0.5, 1)", "conduction_bottom_at": "zone-boundary point k = (0, 0.5, 1)", "least_direct_gap_eV": 3.47, "band_gap_with_spin_orbit_eV": null, "sizes_of_the_largest_moments_within_atomic_spheres_μB": {"U": 2.74}}, "structure": {"cell": {"a": 6.308, "c": 28.801}, "sites": [["Cs", "3a", 0, 0, 0], ["Be", "6c", 0, 0, 0.25], ["U", "3b", 0, 0, 0.5], ["Cl", "6c", 0, 0, 0.3171], ["Cl", "18f", 0.0129, 0.3127, 0.7761]], "relaxed_in": "r²SCAN+U (U = 1 eV on uranium)", "starting_structure": "a calculated one from the Alexandria database"}, "ground_state": {"method": "r²SCAN+U", "program": "dft", "energy_above_hull_meV_per_atom": 44, "band_gap_eV": 2.67, "band_gap_with_spin_orbit_eV": 2.46, "magnetic_order": "ferromagnetic", "kind_of_order_is_decided_in_this_method": false}, "notes_on_the_results": {"notes": ["Both edges belong to the majority spin.", "The valence bands are as high at the zone-boundary point k = (0.5, 0, 0.5), to within 0.01 eV.", "HSE06 with spin–orbit coupling isn't set up here for magnets. The change that the coupling makes in r²SCAN+U would leave a gap of 3.26 eV, but what it does to this partly filled shell there needn't hold in HSE06.", "The remaining notes are on the crystal's structure and ground state.", "The magnetic order is undecided, since the lowest states are too close to rank with confidence."]}, "run_times": {"this_property": ["HSE06 single point with band energies, 2 runs (12 atoms, 25 k-points, bands at 3 k-points, spin-polarised): 4.1 min each on 16 vCPUs (Intel Xeon).", "PBEsol+U single point, 4 runs (12 atoms, 16 k-points, spin-polarised): 11 s to 2.8 min each on 4 vCPUs (Intel Xeon), summing to 6.9 min.", "PBEsol+U search for the lowest filling of the orbitals (12 atoms, 16 k-points, spin-polarised, light settings): 2.0 min on 4 vCPUs (Intel Xeon).", "Together these used 2.8 vCPU-hours."]}}